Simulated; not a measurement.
{"series": "Crystals of Pt and Si", "what_changes": "the composition, and with it the structure", "about": "These values are gathered from the members' own records, and the series may have further members that aren't given here. A pair of members is compared in the methods that have both. The methods disagree on it if two put it in opposite orders, each by more than any stated margin, and it's otherwise too close to tell if one is within that margin. Signs are counted likewise. A percentage is null where the mean size is within the margin. Agreement between methods doesn't show that they're right.", "quantities": [{"quantity": "the static energy of formation from the elements, in eV an atom", "methods_and_checks": ["Plane-wave PAW DFT, with no Hubbard U or spin–orbit coupling. rev-vdW-DF2 made the structures, and the other functionals are single points on those. Each energy had a search for lower electronic states, and is extrapolated to no smearing. optB88-vdW is close kin to rev-vdW-DF2, so their agreement shows little, and RPBE has no dispersion, which leaves layered and molecular crystals strained or unbound. Against 26 measured enthalpies of formation of silicides and aluminides, the mean absolute error was 0.032 eV an atom (5.9% of the mean size) in rev-vdW-DF2, 0.046 (8.6%) in r²SCAN+rVV10, 0.049 (9.1%) in optB88-vdW and 0.026 (4.8%) in RPBE. In rev-vdW-DF2, 226 differences between them of over 0.1 eV an atom (0.29 on average) were 15% off, and 100% had the right sign. So rev-vdW-DF2 met our pass mark (0.07 eV an atom and 15%, with differences under 50% off and 85% right in sign). Other solids weren't checked."], "members": [{"member": "Pt3Si in C2/m (12)", "rev-vdW-DF2": -0.495, "r²SCAN+rVV10": -0.526, "optB88-vdW": -0.464, "RPBE": -0.505}, {"member": "Pt2Si in I4/mmm (139)", "rev-vdW-DF2": -0.667, "r²SCAN+rVV10": -0.75, "optB88-vdW": -0.638, "RPBE": -0.708}, {"member": "Pt6Si5 in P2_1/m (11)", "rev-vdW-DF2": -0.645, "r²SCAN+rVV10": -0.703, "optB88-vdW": -0.6, "RPBE": -0.662}, {"member": "PtSi in Pnma (62)", "rev-vdW-DF2": -0.635, "r²SCAN+rVV10": -0.684, "optB88-vdW": -0.581, "RPBE": -0.645}, {"member": "Pt2Si3 in P6_3/mmc (194)", "rev-vdW-DF2": -0.48, "r²SCAN+rVV10": -0.522, "optB88-vdW": -0.429, "RPBE": -0.498}], "agreement": {"margin": 0.01, "all methods": {"on_each_member's_sign": {"agree": 5, "disagree": 0}, "on_each_pair's_order": {"agree": 8, "disagree": 0, "too_close_to_tell": 2}}, "r²SCAN+rVV10 against rev-vdW-DF2": {"on_each_member's_sign": {"agree": 5, "disagree": 0}, "on_each_pair's_order": {"agree": 8, "disagree": 0, "too_close_to_tell": 2}, "mean_difference": -0.0526, "mean_absolute_difference_as_percent_of_the_mean_size": 9.0, "mean_absolute_difference_in_changes_between_members_as_percent_of_their_mean_size": 22.9}, "optB88-vdW against rev-vdW-DF2": {"on_each_member's_sign": {"agree": 5, "disagree": 0}, "on_each_pair's_order": {"agree": 9, "disagree": 0, "too_close_to_tell": 1}, "mean_difference": 0.042, "mean_absolute_difference_as_percent_of_the_mean_size": 7.2, "mean_absolute_difference_in_changes_between_members_as_percent_of_their_mean_size": 13.4}, "RPBE against rev-vdW-DF2": {"on_each_member's_sign": {"agree": 5, "disagree": 0}, "on_each_pair's_order": {"agree": 8, "disagree": 0, "too_close_to_tell": 2}, "mean_difference": -0.0192, "mean_absolute_difference_as_percent_of_the_mean_size": 3.3, "mean_absolute_difference_in_changes_between_members_as_percent_of_their_mean_size": 13.4}}}]}